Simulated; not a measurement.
{"formula": "Mg3Pd", "space_group": "Pnma", "property": "plasma frequency and Fermi velocity", "method": {"name": "r²SCAN", "program": "The DFT code and BoltzTraP2 26.3.1", "known_error": "In our tests on 28 metals, its plasma frequencies missed the measured ones by 13% in the median and were mostly too high, most of all in the magnets Fe and FeSn, at 1.7 and 2.6 times the measured."}, "notes": ["BoltzTraP2 interpolated the bands from 5598 irreducible k-points. The sums over the Fermi surface are at 300 K, without spin–orbit coupling. The plasma frequency is Drude's, unscreened. All electrons are taken to have one mean free path λ, which isn't calculated. Correlations that make electrons heavier are left out."], "caution": "The crystal's structure or ground state is in some doubt; see the notes after the results.", "structure": {"cell": {"a": 7.29, "b": 8.157, "c": 5.341}, "sites": [["Mg", "4c", 0.0292, 0.25, 0.1048], ["Mg", "8d", 0.1707, 0.0569, 0.6219], ["Pd", "4c", 0.3736, 0.25, 0.9149]], "relaxed_in": "r²SCAN", "starting_structure": "a guess, made by putting other elements into another crystal's structure, and relaxing or resizing it with learned potentials"}, "values": {"plasma_frequency_eV": 5.65, "rms_fermi_velocity_1e5_m_per_s": 7.87, "resistivity_times_mean_free_path_1e-16_ohm_m2": 12.9, "lowest_plasma_frequency_eV": 5.04, "highest_plasma_frequency_eV": 5.96, "resistivity_times_mean_free_path_along_best_axis_1e-16_ohm_m2": 11.7, "resistivity_times_mean_free_path_along_worst_axis_1e-16_ohm_m2": 15.3}, "ground_state": {"method": "r²SCAN", "program": "dft", "energy_above_hull_meV_per_atom": 16, "magnetic_order": "none"}, "notes_on_the_results": {"notes": ["The plasma frequency is 5.96 eV along a, 5.91 along b and 5.04 along c, with a root mean square of 5.65. On their own k-mesh, these sums have 0.39 states per eV and atom at the Fermi level.", "The resistivity times λ is 11.7 × 10⁻¹⁶ Ω m² along b, 12.2 along a and 15.3 along c, with a harmonic mean of 12.9.", "The remaining notes are on the crystal's structure and ground state.", "Another structure of this formula, a measured one (COD 8102899) in space group P6_3cm, lies 13 meV per atom below the crystal."]}, "run_times": {"this_property": ["r²SCAN single point with band energies, 16 runs (16 atoms, 144 k-points): from 16 s (bands at 125 k-points) to 2.7 min (bands at 1,120 k-points) on 16 vCPUs (Intel Xeon), summing to 13 min.", "BoltzTraP2, band interpolation and Boltzmann transport, 5 runs (16 atoms, 8 bands): from 5 s (54 irreducible k-points) to 35 s (2,034 irreducible k-points) on 4 vCPUs (AMD EPYC), summing to 67 s.", "BoltzTraP2, band interpolation and Boltzmann transport (16 atoms, 8 bands, 5,598 irreducible k-points): 1.7 min on 32 vCPUs (AMD EPYC).", "Together these used 4.6 vCPU-hours."]}}